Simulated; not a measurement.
{"formula": "Mg3Si4O10(O2)", "space_group": "Cc", "property": "infrared spectrum", "method": {"name": "r²SCAN+rVV10, from the harmonic vibrations at Γ and the Born charges, with the response to a field in r²SCAN", "program": "dft", "known_error": "In our tests of r²SCAN on 200 measured infrared and Raman lines of 41 crystals, half of the frequencies were within 1.6% and nine in ten within 7%, soft ones worst, but no intensity was compared with a measurement."}, "notes": ["By symmetry, the optical modes are 55A′ + 56A″, seen in both Raman and infrared spectra.", "Only a few kinds of bond are examined in naming a mode's motion, so it may also stretch others.", "The lines are at their harmonic, transverse frequencies. Stability away from Γ wasn't calculated. Intensities are areas, averaged over directions and for a mole of the formula as it's written. A relative one has the largest as 100. Brackets give the direction of the field that is absorbed. Only the main shares of the kinetic energy are given.", "The remaining notes are on the crystal's structure and ground state.", "The gap in r²SCAN+rVV10 is typically 20 to 30% too narrow, by our tests."], "caution": "Some of these results are doubtful; see the notes after them.", "values": {"infrared_active_lines": 111, "strongest_line_cm-1": 929, "its_intensity_km_per_mol": 2002, "total_intensity_km_per_mol": 12102, "highest_polar_longitudinal_frequency_cm-1": 1166, "lines": [{"frequency_cm-1": 16, "symmetry": "A″ (∥ b)", "relative_intensity": 0, "raman_active": true, "kinetic_energy": "O 51%, Si 29%, Mg 20%"}, {"frequency_cm-1": 36, "symmetry": "A′ (⊥ b)", "relative_intensity": 0, "raman_active": true, "kinetic_energy": "O 50%, Si 28%, Mg 22%"}, {"frequency_cm-1": 55, "symmetry": "A″ (∥ b)", "relative_intensity": 0, "raman_active": true, "kinetic_energy": "O 51%, Si 29%, Mg 21%"}, {"frequency_cm-1": 96, "symmetry": "A′ (⊥ b)", "relative_intensity": 0, "raman_active": true, "kinetic_energy": "O 57%, Si 37%"}, {"frequency_cm-1": 96, "symmetry": "A″ (∥ b)", "relative_intensity": 0, "raman_active": true, "kinetic_energy": "O 52%, Si 42%"}, {"frequency_cm-1": 99, "symmetry": "A′ (⊥ b)", "relative_intensity": 0, "raman_active": true, "kinetic_energy": "O 56%, Si 44%"}, {"frequency_cm-1": 102, "symmetry": "A′ (⊥ b)", "relative_intensity": 0, "raman_active": true, "kinetic_energy": "O 99%"}, {"frequency_cm-1": 103, "symmetry": "A″ (∥ b)", "relative_intensity": 0, "raman_active": true, "kinetic_energy": "O 94%"}, {"frequency_cm-1": 108, "symmetry": "A″ (∥ b)", "relative_intensity": 0, "raman_active": true, "kinetic_energy": "O 55%, Si 44%"}, {"frequency_cm-1": 111, "symmetry": "A″ (∥ b)", "relative_intensity": 0, "raman_active": true, "kinetic_energy": "O 99%"}, {"frequency_cm-1": 114, "symmetry": "A′ (⊥ b)", "relative_intensity": 0, "raman_active": true, "kinetic_energy": "O 88%"}, {"frequency_cm-1": 150, "symmetry": "A′ (⊥ b)", "relative_intensity": 5, "raman_active": true, "kinetic_energy": "Mg 69%, O 19%"}, {"frequency_cm-1": 153, "symmetry": "A″ (∥ b)", "relative_intensity": 3, "raman_active": true, "kinetic_energy": "Mg 50%, O 33%, Si 16%"}, {"frequency_cm-1": 161, "symmetry": "A′ (⊥ b)", "relative_intensity": 4, "raman_active": true, "kinetic_energy": "O 67%, Mg 25%"}, {"frequency_cm-1": 167, "symmetry": "A″ (∥ b)", "relative_intensity": 13, "raman_active": true, "kinetic_energy": "O 53%, Mg 45%"}, {"frequency_cm-1": 179, "symmetry": "A′ (⊥ b)", "relative_intensity": 0, "raman_active": true, "kinetic_energy": "O 53%, Mg 30%, Si 17%"}, {"frequency_cm-1": 179, "symmetry": "A″ (∥ b)", "relative_intensity": 0, "raman_active": true, "kinetic_energy": "O 54%, Mg 29%, Si 17%"}, {"frequency_cm-1": 187, "symmetry": "A″ (∥ b)", "relative_intensity": 0, "raman_active": true, "kinetic_energy": "O 60%, Si 39%"}, {"frequency_cm-1": 199, "symmetry": "A′ (⊥ b)", "relative_intensity": 0, "raman_active": true, "kinetic_energy": "O 56%, Si 35%"}, {"frequency_cm-1": 204, "symmetry": "A′ (⊥ b)", "relative_intensity": 0, "raman_active": true, "kinetic_energy": "Mg 63%, O 29%"}, {"frequency_cm-1": 204, "symmetry": "A″ (∥ b)", "relative_intensity": 0, "raman_active": true, "kinetic_energy": "Mg 73%, O 23%"}, {"frequency_cm-1": 207, "symmetry": "A′ (⊥ b)", "relative_intensity": 0, "raman_active": true, "kinetic_energy": "Mg 71%, O 27%"}, {"frequency_cm-1": 208, "symmetry": "A″ (∥ b)", "relative_intensity": 2, "raman_active": true, "kinetic_energy": "Mg 72%, O 26%"}, {"frequency_cm-1": 250, "symmetry": "A′ (⊥ b)", "relative_intensity": 4, "raman_active": true, "kinetic_energy": "O 73%, Mg 21%"}, {"frequency_cm-1": 251, "symmetry": "A″ (∥ b)", "relative_intensity": 6, "raman_active": true, "kinetic_energy": "O 77%, Mg 18%"}, {"frequency_cm-1": 257, "symmetry": "A″ (∥ b)", "relative_intensity": 0, "raman_active": true, "kinetic_energy": "O 80%"}, {"frequency_cm-1": 257, "symmetry": "A′ (⊥ b)", "relative_intensity": 0, "raman_active": true, "kinetic_energy": "O 74%, Mg 19%"}, {"frequency_cm-1": 258, "symmetry": "A′ (⊥ b)", "relative_intensity": 1, "raman_active": true, "kinetic_energy": "O 79%"}, {"frequency_cm-1": 261, "symmetry": "A″ (∥ b)", "relative_intensity": 0, "raman_active": true, "kinetic_energy": "O 76%, Mg 16%"}, {"frequency_cm-1": 263, "symmetry": "A″ (∥ b)", "relative_intensity": 3, "raman_active": true, "kinetic_energy": "O 85%"}, {"frequency_cm-1": 264, "symmetry": "A′ (⊥ b)", "relative_intensity": 0, "raman_active": true, "kinetic_energy": "O 86%"}, {"frequency_cm-1": 287, "symmetry": "A′ (⊥ b)", "relative_intensity": 0, "raman_active": true, "kinetic_energy": "O 90%"}, {"frequency_cm-1": 292, "symmetry": "A″ (∥ b)", "relative_intensity": 0, "raman_active": true, "kinetic_energy": "O 90%"}, {"frequency_cm-1": 339, "symmetry": "A″ (∥ b)", "relative_intensity": 0, "raman_active": true, "kinetic_energy": "Mg 42%, O 34%, Si 23%"}, {"frequency_cm-1": 342, "symmetry": "A′ (⊥ b)", "relative_intensity": 0, "raman_active": true, "kinetic_energy": "Mg 47%, O 32%, Si 21%"}, {"frequency_cm-1": 345, "symmetry": "A″ (∥ b)", "relative_intensity": 0, "raman_active": true, "kinetic_energy": "O 61%, Mg 36%"}, {"frequency_cm-1": 346, "symmetry": "A′ (⊥ b)", "relative_intensity": 0, "raman_active": true, "kinetic_energy": "O 55%, Mg 43%"}, {"frequency_cm-1": 350, "symmetry": "A′ (⊥ b)", "relative_intensity": 0, "raman_active": true, "kinetic_energy": "O 89%"}, {"frequency_cm-1": 352, "symmetry": "A″ (∥ b)", "relative_intensity": 0, "raman_active": true, "kinetic_energy": "O 87%"}, {"frequency_cm-1": 354, "symmetry": "A′ (⊥ b)", "relative_intensity": 7, "raman_active": true, "kinetic_energy": "O 52%, Mg 36%"}, {"frequency_cm-1": 362, "symmetry": "A″ (∥ b)", "relative_intensity": 0, "raman_active": true, "kinetic_energy": "O 34%, Si 33%, Mg 33%"}, {"frequency_cm-1": 363, "symmetry": "A′ (⊥ b)", "relative_intensity": 3, "raman_active": true, "kinetic_energy": "Si 35%, Mg 33%, O 32%"}, {"frequency_cm-1": 366, "symmetry": "A″ (∥ b)", "relative_intensity": 0, "raman_active": true, "kinetic_energy": "O 46%, Mg 40%"}, {"frequency_cm-1": 373, "symmetry": "A′ (⊥ b)", "relative_intensity": 0, "raman_active": true, "kinetic_energy": "O 72%, Si 24%"}, {"frequency_cm-1": 377, "symmetry": "A″ (∥ b)", "relative_intensity": 0, "raman_active": true, "kinetic_energy": "O 71%, Si 23%"}, {"frequency_cm-1": 394, "symmetry": "A″ (∥ b)", "relative_intensity": 2, "raman_active": true, "kinetic_energy": "O 76%, Si 17%"}, {"frequency_cm-1": 397, "symmetry": "A′ (⊥ b)", "relative_intensity": 2, "raman_active": true, "kinetic_energy": "O 83%"}, {"frequency_cm-1": 399, "symmetry": "A″ (∥ b)", "relative_intensity": 0, "raman_active": true, "kinetic_energy": "O 98%"}, {"frequency_cm-1": 399, "symmetry": "A′ (⊥ b)", "relative_intensity": 0, "raman_active": true, "kinetic_energy": "O 93%"}, {"frequency_cm-1": 425, "symmetry": "A′ (⊥ b)", "relative_intensity": 14, "raman_active": true, "kinetic_energy": "O 54%, Mg 33%"}, {"frequency_cm-1": 428, "symmetry": "A″ (∥ b)", "relative_intensity": 0, "raman_active": true, "kinetic_energy": "O 51%, Si 28%, Mg 21%"}, {"frequency_cm-1": 430, "symmetry": "A′ (⊥ b)", "relative_intensity": 0, "raman_active": true, "kinetic_energy": "O 50%, Si 30%, Mg 20%"}, {"frequency_cm-1": 437, "symmetry": "A″ (∥ b)", "relative_intensity": 28, "raman_active": true, "kinetic_energy": "O 68%, Si 25%"}, {"frequency_cm-1": 443, "symmetry": "A″ (∥ b)", "relative_intensity": 0, "raman_active": true, "kinetic_energy": "O 43%, Mg 40%, Si 17%"}, {"frequency_cm-1": 444, "symmetry": "A′ (⊥ b)", "relative_intensity": 4, "raman_active": true, "kinetic_energy": "O 51%, Mg 30%, Si 19%"}, {"frequency_cm-1": 444, "symmetry": "A′ (⊥ b)", "relative_intensity": 0, "raman_active": true, "kinetic_energy": "O 68%, Si 22%"}, {"frequency_cm-1": 447, "symmetry": "A″ (∥ b)", "relative_intensity": 0, "raman_active": true, "kinetic_energy": "O 73%, Si 24%"}, {"frequency_cm-1": 450, "symmetry": "A′ (⊥ b)", "relative_intensity": 15, "raman_active": true, "kinetic_energy": "O 71%, Mg 16%"}, {"frequency_cm-1": 467, "symmetry": "A″ (∥ b)", "relative_intensity": 2, "raman_active": true, "kinetic_energy": "O 57%, Mg 39%"}, {"frequency_cm-1": 470, "symmetry": "A′ (⊥ b)", "relative_intensity": 0, "raman_active": true, "kinetic_energy": "O 85%"}, {"frequency_cm-1": 471, "symmetry": "A″ (∥ b)", "relative_intensity": 0, "raman_active": true, "kinetic_energy": "O 85%"}, {"frequency_cm-1": 479, "symmetry": "A′ (⊥ b)", "relative_intensity": 27, "raman_active": true, "kinetic_energy": "O 74%"}, {"frequency_cm-1": 481, "symmetry": "A″ (∥ b)", "relative_intensity": 13, "raman_active": true, "kinetic_energy": "O 69%, Mg 18%"}, {"frequency_cm-1": 497, "symmetry": "A′ (⊥ b)", "relative_intensity": 0, "raman_active": true, "kinetic_energy": "O 58%, Mg 41%"}, {"frequency_cm-1": 498, "symmetry": "A″ (∥ b)", "relative_intensity": 0, "raman_active": true, "kinetic_energy": "O 58%, Mg 41%"}, {"frequency_cm-1": 520, "symmetry": "A′ (⊥ b)", "relative_intensity": 0, "raman_active": true, "kinetic_energy": "O 86%"}, {"frequency_cm-1": 520, "symmetry": "A″ (∥ b)", "relative_intensity": 0, "raman_active": true, "kinetic_energy": "O 86%"}, {"frequency_cm-1": 542, "symmetry": "A′ (⊥ b)", "relative_intensity": 15, "raman_active": true, "kinetic_energy": "O 89%"}, {"frequency_cm-1": 542, "symmetry": "A″ (∥ b)", "relative_intensity": 2, "raman_active": true, "kinetic_energy": "O 89%"}, {"frequency_cm-1": 550, "symmetry": "A′ (⊥ b)", "relative_intensity": 3, "raman_active": true, "kinetic_energy": "O 89%"}, {"frequency_cm-1": 555, "symmetry": "A″ (∥ b)", "relative_intensity": 5, "raman_active": true, "kinetic_energy": "O 86%"}, {"frequency_cm-1": 570, "symmetry": "A″ (∥ b)", "relative_intensity": 0, "raman_active": true, "kinetic_energy": "O 63%, Mg 37%"}, {"frequency_cm-1": 570, "symmetry": "A′ (⊥ b)", "relative_intensity": 0, "raman_active": true, "kinetic_energy": "O 63%, Mg 37%"}, {"frequency_cm-1": 631, "symmetry": "A″ (∥ b)", "relative_intensity": 0, "raman_active": true, "kinetic_energy": "O 78%, Mg 20%"}, {"frequency_cm-1": 631, "symmetry": "A′ (⊥ b)", "relative_intensity": 0, "raman_active": true, "kinetic_energy": "O 78%, Mg 20%"}, {"frequency_cm-1": 674, "symmetry": "A″ (∥ b)", "relative_intensity": 0, "raman_active": true, "kinetic_energy": "O 77%, Si 20%"}, {"frequency_cm-1": 674, "symmetry": "A′ (⊥ b)", "relative_intensity": 12, "raman_active": true, "kinetic_energy": "O 52%, Si 31%, Mg 17%"}, {"frequency_cm-1": 675, "symmetry": "A′ (⊥ b)", "relative_intensity": 0, "raman_active": true, "kinetic_energy": "O 76%, Si 21%"}, {"frequency_cm-1": 688, "symmetry": "A″ (∥ b)", "relative_intensity": 0, "raman_active": true, "kinetic_energy": "O 65%, Si 23%"}, {"frequency_cm-1": 713, "symmetry": "A′ (⊥ b)", "relative_intensity": 19, "raman_active": true, "kinetic_energy": "Mg 49%, O 49%"}, {"frequency_cm-1": 713, "symmetry": "A″ (∥ b)", "relative_intensity": 6, "raman_active": true, "kinetic_energy": "Mg 49%, O 49%"}, {"frequency_cm-1": 735, "symmetry": "A′ (⊥ b)", "relative_intensity": 0, "raman_active": true, "kinetic_energy": "O 84%", "motion": "stretches O–O"}, {"frequency_cm-1": 735, "symmetry": "A″ (∥ b)", "relative_intensity": 0, "raman_active": true, "kinetic_energy": "O 84%", "motion": "stretches O–O"}, {"frequency_cm-1": 784, "symmetry": "A″ (∥ b)", "relative_intensity": 0, "raman_active": true, "kinetic_energy": "Si 88%", "motion": "stretches Si–O"}, {"frequency_cm-1": 784, "symmetry": "A′ (⊥ b)", "relative_intensity": 0, "raman_active": true, "kinetic_energy": "Si 88%", "motion": "stretches Si–O"}, {"frequency_cm-1": 788, "symmetry": "A′ (⊥ b)", "relative_intensity": 0, "raman_active": true, "kinetic_energy": "Si 87%", "motion": "stretches Si–O"}, {"frequency_cm-1": 788, "symmetry": "A″ (∥ b)", "relative_intensity": 0, "raman_active": true, "kinetic_energy": "Si 87%", "motion": "stretches Si–O"}, {"frequency_cm-1": 791, "symmetry": "A′ (⊥ b)", "relative_intensity": 0, "raman_active": true, "kinetic_energy": "Si 87%", "motion": "stretches Si–O"}, {"frequency_cm-1": 791, "symmetry": "A″ (∥ b)", "relative_intensity": 0, "raman_active": true, "kinetic_energy": "Si 87%", "motion": "stretches Si–O"}, {"frequency_cm-1": 799, "symmetry": "A″ (∥ b)", "relative_intensity": 0, "raman_active": true, "kinetic_energy": "Si 88%", "motion": "stretches Si–O"}, {"frequency_cm-1": 799, "symmetry": "A′ (⊥ b)", "relative_intensity": 0, "raman_active": true, "kinetic_energy": "Si 88%", "motion": "stretches Si–O"}, {"frequency_cm-1": 891, "symmetry": "A″ (∥ b)", "relative_intensity": 0, "raman_active": true, "kinetic_energy": "O 74%, Si 25%", "motion": "stretches Si–O"}, {"frequency_cm-1": 891, "symmetry": "A′ (⊥ b)", "relative_intensity": 0, "raman_active": true, "kinetic_energy": "O 74%, Si 26%", "motion": "stretches Si–O"}, {"frequency_cm-1": 905, "symmetry": "A′ (⊥ b)", "relative_intensity": 6, "raman_active": true, "kinetic_energy": "O 76%, Si 24%", "motion": "stretches Si–O"}, {"frequency_cm-1": 907, "symmetry": "A″ (∥ b)", "relative_intensity": 0, "raman_active": true, "kinetic_energy": "O 76%, Si 24%", "motion": "stretches Si–O"}, {"frequency_cm-1": 929, "symmetry": "A′ (⊥ b)", "relative_intensity": 100, "raman_active": true, "kinetic_energy": "O 68%, Si 31%", "motion": "stretches Si–O"}, {"frequency_cm-1": 1028, "symmetry": "A″ (∥ b)", "relative_intensity": 88, "raman_active": true, "kinetic_energy": "O 75%, Si 25%", "motion": "stretches Si–O"}, {"frequency_cm-1": 1028, "symmetry": "A′ (⊥ b)", "relative_intensity": 10, "raman_active": true, "kinetic_energy": "O 75%, Si 25%", "motion": "stretches Si–O"}, {"frequency_cm-1": 1030, "symmetry": "A″ (∥ b)", "relative_intensity": 32, "raman_active": true, "kinetic_energy": "O 75%, Si 25%", "motion": "stretches Si–O"}, {"frequency_cm-1": 1030, "symmetry": "A′ (⊥ b)", "relative_intensity": 3, "raman_active": true, "kinetic_energy": "O 75%, Si 25%", "motion": "stretches Si–O"}, {"frequency_cm-1": 1033, "symmetry": "A″ (∥ b)", "relative_intensity": 0, "raman_active": true, "kinetic_energy": "O 74%, Si 26%", "motion": "stretches Si–O"}, {"frequency_cm-1": 1033, "symmetry": "A′ (⊥ b)", "relative_intensity": 95, "raman_active": true, "kinetic_energy": "O 74%, Si 26%", "motion": "stretches Si–O"}, {"frequency_cm-1": 1034, "symmetry": "A″ (∥ b)", "relative_intensity": 7, "raman_active": true, "kinetic_energy": "O 75%, Si 25%", "motion": "stretches Si–O"}, {"frequency_cm-1": 1034, "symmetry": "A′ (⊥ b)", "relative_intensity": 30, "raman_active": true, "kinetic_energy": "O 75%, Si 25%", "motion": "stretches Si–O"}, {"frequency_cm-1": 1041, "symmetry": "A″ (∥ b)", "relative_intensity": 2, "raman_active": true, "kinetic_energy": "O 60%, Si 38%", "motion": "stretches Si–O"}, {"frequency_cm-1": 1048, "symmetry": "A′ (⊥ b)", "relative_intensity": 0, "raman_active": true, "kinetic_energy": "O 62%, Si 38%", "motion": "stretches Si–O"}, {"frequency_cm-1": 1048, "symmetry": "A″ (∥ b)", "relative_intensity": 0, "raman_active": true, "kinetic_energy": "O 62%, Si 38%", "motion": "stretches Si–O"}, {"frequency_cm-1": 1102, "symmetry": "A″ (∥ b)", "relative_intensity": 0, "raman_active": true, "kinetic_energy": "O 92%", "motion": "stretches Si–O"}, {"frequency_cm-1": 1102, "symmetry": "A′ (⊥ b)", "relative_intensity": 0, "raman_active": true, "kinetic_energy": "O 92%", "motion": "stretches Si–O"}, {"frequency_cm-1": 1102, "symmetry": "A′ (⊥ b)", "relative_intensity": 0, "raman_active": true, "kinetic_energy": "O 92%", "motion": "stretches Si–O"}, {"frequency_cm-1": 1103, "symmetry": "A″ (∥ b)", "relative_intensity": 2, "raman_active": true, "kinetic_energy": "O 92%", "motion": "stretches Si–O"}]}, "structure": {"cell": {"a": 5.391, "b": 9.093, "c": 18.757, "beta": 96.66}, "sites": [["Mg", "4a", 0, 0.0072, 0], ["Mg", "4a", 0.0324, 0.3366, 0.4999], ["Mg", "4a", 0.0645, 0.3197, 0.9993], ["Si", "4a", 0.2662, 0.4951, 0.6488], ["Si", "4a", 0.2667, 0.1689, 0.1485], ["Si", "4a", 0.2973, 0.3421, 0.3508], ["Si", "4a", 0.2989, 0.3219, 0.8509], ["O", "4a", 0.029, 0.2681, 0.3228], ["O", "4a", 0.0308, 0.2465, 0.8239], ["O", "4a", 0.2314, 0.4937, 0.5611], ["O", "4a", 0.2348, 0.1715, 0.061], ["O", "4a", 0.2647, 0.3371, 0.1776], ["O", "4a", 0.2527, 0.1322, 0.5338], ["O", "4a", 0.3124, 0.0405, 0.4657], ["O", "4a", 0.2999, 0.4896, 0.8219], ["O", "4a", 0.3286, 0.3446, 0.4383], ["O", "4a", 0.3342, 0.3207, 0.9386], ["O", "4a", 0.5341, 0.4194, 0.6762], ["O", "4a", 0.5352, 0.0952, 0.1762]], "relaxed_in": "r²SCAN+rVV10", "starting_structure": "a calculated one from the Alexandria database"}, "ground_state": {"method": "r²SCAN+rVV10", "program": "dft", "energy_above_hull_meV_per_atom": 118, "magnetic_order": "none"}, "notes_on_the_results": {"notes": ["The second strongest line, at 1033 cm⁻¹, is 95% as strong as the strongest, so a small error could make them change places.", "The Born charges, as means over directions and each element's atoms, are 1.88 for Mg, 3.28 for Si and −1.56 for O. A line's dipole needn't follow from the mean Born charges, since their principal values run from 1.46 to 2.31 for Mg and from −2.89 to −0.64 for O.", "The lowest vibration at Γ, at 16 cm⁻¹, is too near zero to tell whether the crystal would distort.", "The remaining notes are on the crystal's structure and ground state.", "Another structure of this formula, one from the Materials Project in space group P-1, lies 7 meV per atom below the crystal."]}, "run_times": {"this_property": ["r²SCAN+rVV10 finite-difference Γ-point phonons with their ground state (38 atoms, 24 k-points): 13 min on 16 vCPUs (AMD EPYC).", "r²SCAN DFPT permittivity and Born charges with their ground state (38 atoms, 24 k-points, further k-points of its own for the field's response): 60 s on 16 vCPUs (AMD EPYC).", "Together these used 3.6 vCPU-hours."]}}